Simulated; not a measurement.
{"formula": "Cu2Ga2SeS3", "space_group": "C2", "property": "surface energy and band edges", "of": {"face": "(0 0 1)", "terminations": ["S, with Ga at 0.63 Å beneath it as cut", "Cu, with Se at 0.64 Å beneath it as cut"]}, "method": {"name": "r²SCAN on a slab, with HSE06 for the band edges that are marked so", "program": "dft", "known_error": "In our tests on ten faces, ionisation energies were on average 0.4 eV off in HSE06 and 0.8 in r²SCAN, and up to 1.1 and 1.7 too low (MgO), and seven faces' affinities 0.3 and 0.4 eV off on average, and up to 0.9 and 1.2; the surface energy is untested."}, "notes": ["The cut breaks 9.4 Cu–S (2.29 Å) and 3.1 Ga–Se (2.40 Å) bonds per nm², for the two new faces together.", "The slab's two sides differ, so its energy and stress are their means, and any pair of numbers is in the order of the terminations.", "The slab is bare and stoichiometric. A learned potential (PET-OMat) chose its cut and starting positions, from which r²SCAN relaxed it, with its middle held. A reconstruction may have been missed.", "The remaining notes are on the crystal's structure and ground state.", "r²SCAN puts Cu's and Ag's filled d levels too high, so such a compound's gap is typically 0.6 to 1.1 eV too narrow, and can close."], "caution": "Some of these results are doubtful; see the notes after them.", "values": {"mean_surface_energy_J_per_m2": 0.54, "ionisation_energy_eV": [5.41, 5.08], "electron_affinity_eV": [4.33, 4.0], "ionisation_energy_hse06_eV": [6.01, 5.69], "electron_affinity_hse06_eV": [4.07, 3.76], "mean_tensile_surface_stress_averaged_over_directions_N_per_m": 0.1, "outer_atoms_move_out_from_slab_middle_A": [{"S": -0.05}, {"Cu": -0.88}]}, "structure": {"cell": {"a": 11.926, "b": 5.38, "c": 5.397, "beta": 116.67}, "sites": [["Cu", "4c", 0.1324, 0, 0.8679], ["Ga", "4c", 0.1267, 0.4804, 0.3825], ["Se", "2a", 0, 0.7444, 0], ["S", "2b", 0, 0.2353, 0.5], ["S", "4c", 0.2498, 0.2355, 0.2522]], "relaxed_in": "r²SCAN", "starting_structure": "a calculated one from the Open Quantum Materials Database", "slab": {"atoms": 40, "thickness_A": 24.1, "surface_cell": {"a": 5.38, "b": 6.54, "gamma": 65.7}}}, "ground_state": {"method": "r²SCAN", "program": "dft", "energy_above_hull_meV_per_atom": 5, "magnetic_order": "none"}, "notes_on_the_results": {"notes": ["Relaxing moves Cu atoms by up to 1.1 Å, so the values are of a face that has rearranged, and may no longer end as it was cut."]}, "run_times": {"this_property": ["The learned potential PET-OMat, first guess at the structure, which DFT may not use (8 atoms): 13 s on 4 vCPUs (AMD EPYC).", "The learned potential PET-OMat, screening and relaxations of candidate slabs, 3 runs (at most 128 atoms): from 45 s (1 face) to 4.9 min (15 faces) on 16 vCPUs, summing to 6.6 min.", "r²SCAN single point, 9 runs (16 k-points, cell with vacuum): from 20 s (24 atoms) to 40 s (40 atoms) on 16 vCPUs (AMD EPYC), summing to 4.6 min.", "r²SCAN single point, 10 runs: from 12 s (8 atoms, 80 k-points) to 78 s (24 atoms, 16 k-points, cell with vacuum) on 4 vCPUs, summing to 5.4 min.", "r²SCAN relaxation in a fixed cell, 3 runs (24 atoms, 9 k-points, cell with vacuum): from 34 s to 78 s (both of those: 5 steps) on 4 vCPUs (Intel Xeon), summing to 2.8 min.", "r²SCAN relaxation in a fixed cell, 5 runs (9 k-points, cell with vacuum): from 19 s (24 atoms, 4 steps) to 43 s (40 atoms, 6 steps) on 16 vCPUs (AMD EPYC), summing to 2.7 min.", "r²SCAN single point with band energies, 4 runs (40 atoms, 16 k-points, cell with vacuum): from 57 s to 72 s (both of those: bands at 20 k-points) on 16 vCPUs (AMD EPYC), summing to 4.4 min.", "r²SCAN single point with band energies, 2 runs (8 atoms, bands at 1 k-point): 11 s (5×5×5 k-mesh) and 11 s (48 k-points) on 4 vCPUs (AMD EPYC).", "HSE06 single point (8 atoms, 5×5×5 k-mesh): 23 s on 16 vCPUs (AMD EPYC).", "HSE06 single point, 4 runs (24 atoms, cell with vacuum): from 4.2 min (4 k-points) to 6.2 min (6 k-points) on 16 vCPUs (AMD EPYC), summing to 21 min.", "Together these used 11 vCPU-hours.", "These runs were for 4 cuts of its faces together."]}}